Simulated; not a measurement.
{"formula": "Ac2O3", "space_group": "P-3m1", "property": "band gap under pressure", "method": {"name": "r²SCAN, from cells of slightly less and more volume with the shape and atoms relaxed, at 0 K", "program": "dft", "known_error": "In our tests of r²SCAN on nine mostly stiff crystals without moments, the gap's dE/d ln V was on average 1.0 eV from the measured one and its dE/dP 7 meV per GPa, though a soft crystal's error per GPa can be many times that."}, "notes": ["The slopes leave out spin–orbit coupling, which can change them.", "The remaining notes are on the crystal's structure and ground state.", "The gap in r²SCAN is typically 20 to 30% too narrow, by our tests.", "With spin–orbit coupling a gap in r²SCAN is usually too narrow, so it needn't be nearer the real one than the gap without."], "caution": "Some of these results are doubtful; see the notes after them.", "values": {"gap_slope_with_pressure_meV_per_GPa": 46.3, "gap_slope_with_log_volume_eV": -4.73, "least_direct_gap_slope_with_log_volume_eV": null, "hydrostatic_bulk_modulus_GPa": 102}, "structure": {"cell": {"a": 4.095, "c": 6.315}, "sites": [["Ac", "2d", "1/3", "2/3", 0.2453], ["O", "1a", 0, 0, 0], ["O", "2d", "1/3", "2/3", 0.6445]], "relaxed_in": "r²SCAN", "starting_structure": "a measured one from the Crystallography Open Database"}, "ground_state": {"method": "r²SCAN", "program": "dft", "energy_above_hull_meV_per_atom": 0, "band_gap_eV": 4.08, "band_gap_with_spin_orbit_eV": 3.97, "magnetic_order": "none"}, "notes_on_the_results": {"notes": ["With 2% less and more volume (steps of 0.02 in ln V), and the shape and atoms relaxed, the pressure changes by +2.12 and −1.97 GPa, which is a bulk modulus of 102 GPa. Each 1% of volume changes a by 0.19% and c by 0.62%.", "The r²SCAN gap changes by +94 meV when squeezed and by −95 meV when stretched, so dE/d ln V is −4.73 eV and dE/dP is 46.3 meV per GPa.", "The least direct gap changes by −7 meV when squeezed and by −109 meV when stretched. Those make no single slope. The squeezed side alone gives a dE/d ln V of 0.36 eV and the stretched side −5.45, and neither counts as a result."]}, "run_times": {"this_property": ["r²SCAN relaxation in a fixed cell, 5 runs (5 atoms, 450 k-points): from 13 s (1 step) to 41 s (4 steps) on 4 vCPUs (AMD EPYC), summing to 2.2 min.", "r²SCAN single point with band energies, 3 runs (5 atoms, 144 k-points, bands at 49 k-points): 7 to 8 s each on 4 vCPUs (AMD EPYC), summing to 23 s.", "Together these used 10 vCPU-minutes."]}}